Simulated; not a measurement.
{"property": "core-level binding energies and their shifts (XPS)", "surface": "bare Mo(110)", "species": "Si(nPr)(OMe)3 (trimethoxy(propyl)silane), after a reaction on the surface. It is split into C5H13O2Si (bonded to the surface's Mo) and CH3O (bonded to the surface's Mo). Within the adsorbate 1 Si–O bond opened.", "structure_from": "r²SCAN+rVV10 in our DFT code relaxed it, after a search with a learned potential. That search was for the whole adsorbate and met this product on the way, so other products may lie lower, and the barrier to it wasn't calculated. In that functional it lies at -2.48 eV from the clean slab and the free adsorbate.", "series": ["Core levels of the products of the adsorption of Si(nPr)(OMe)3 on the close-packed faces of bare metals, changing the metal", "Core levels of the products of the adsorption of Si(nPr)(OMe)3 on the metals, nitrides and oxides that meet in selective deposition, changing the surface"], "slab": "The slab was cut from the bulk crystal, with 4 atomic layers. The lowest 2 are held at the bulk's places. Its pattern was then repeated in a wider cell. Here its cell has 88 Mo, Si, 6 C, 16 H and 3 O in all, on 1.54 nm², which makes 0.65 of the added species per nm².", "definition": "A binding energy is the energy that takes one electron out of that atom's core shell, with the other electrons relaxed and the nuclei held, as in the main line of an X-ray photoelectron spectrum (XPS). It counts from the Fermi level. For a shift from a gas, the clean face's work function is added. A shift is this line less the other, so that a positive one is a higher binding energy. Its initial-state part is the change in the depth of the shell's Kohn–Sham level without a hole, and its final-state part is the rest, which is negative where the hole is better screened. Satellites, multiplets and vibrations are left out.", "method": "Plane-wave PAW DFT in VASP 6.6.1, in r²SCAN, RPBE and PBEsol, all on that one structure, with a cutoff of 450 eV, real-space projectors, Gaussian smearing of 0.15 eV, a shifted 3×3 mesh, and the Coulomb kernel cut off across the vacuum. The PAW files are Mo_sv, Si_GW, C, H and O. Each energy is the difference of two self-consistent total energies, with and without the hole (ΔSCF). The hole is spherical and has no spin, and the rest of the core is frozen. The runs have no spin. The electron goes to the Fermi level. Our own classical correction, for a charge and its mirror image with the calculated dipole, takes out the repulsion of the hole's periodic images. Charges are Bader's, from critic2, and count the hole's own. They're only a rough guide to a shift, since a hole makes its atom's basin swell, and the border between two atoms of one element moves easily. So a species' gain of Bader electrons overstates what the hole draws from the slab, most of all where its atom is bonded to the surface. A bond here is a distance within about 0.4 Å of the sum of two covalent radii. For H that is 0.3 Å, so a line's fragment may be named without an H that bridges to the surface.", "scale": "The calculation gives only differences, so each functional is made to match one measured line of each element, which no shift depends on: Si 2p3/2 at 107.1 eV in SiH4 gas (our estimate from the 107.3 eV that Ozaki et al., 2016 give for Si 2p, which we take for the doublet's centre); O 1s at 539.9 eV in H2O gas (as given by Ozaki et al., 2016); C 1s at 290.84 eV in CH4 gas (as given by Wang and Chong, 2025); Mo 3d5/2 at 227.9 eV from the Fermi level in molybdenum (as given by the X-Ray Data Booklet).", "known_errors": "Our lab check was on faces of metals, clean and with atoms or small molecules. r²SCAN missed 19 measured shifts of the substrate's own top atoms by 0.07 eV on average, or 20% of their mean size (RPBE by 0.06 eV and PBEsol by 0.06 eV), and by 0.1 at most, and had the right sign in 15 of the 15 of 0.2 eV or more. It missed 34 binding energies by 0.20 eV on average, or 0.05% (RPBE by 0.26 eV and PBEsol by 0.27 eV), and by 0.7 at most. In a change of those from one species or surface to another it missed by 0.29 eV, or 23% of the changes' mean size. That met our own marks. It had no case like this one, with such a species on this sort of substrate, so these values' errors may be larger. On the molecules by which we chose the PAW files, r²SCAN's shifts differed on average from those of all-electron PySCF, whose whole core relaxes, by 0.18 eV for Si (7%; 6 molecules; 0.11 eV in the final-state part alone), 0.03 eV for O (2%; 8 molecules; 0.05 eV in the final-state part alone), 0.05 eV for C (1%; 10 molecules; 0.03 eV in the final-state part alone) and 0.17 eV for Mo (3%; 4 molecules; 0.04 eV in the final-state part alone). In tests on Al, Cu or Ru, a line moved by 0.02 eV on average and 0.07 at most with the holes twice as far apart, at the same coverage (6 holes, in PBEsol); by 0.01 eV on average and 0.02 at most with a finer k-mesh (6 holes, in PBEsol); by 0.04 eV on average and 0.14 at most with a cutoff of 600 eV and exact projectors (6 holes, in r²SCAN). At the top of a tall species the holes' distance moved one by 0.11 eV. No thicker slab of a metal was tested. No shift of a surface species from a free molecule was checked against measurements, and such a one also has the error of the face's vacuum level. The lines are for this coverage, and include the field of the species in the other cells. In three PBEsol tests outside metals, a quarter of the coverage moved a line by 0.14 to 0.37 eV, or 14 to 27% of the species' change to the vacuum level. A line also depends on its structure: bonds 0.02 Å shorter moved one molecule's Hf 4f by 0.22 eV.", "not_calculated": "The lines of 1 further sort of atom in or beside the species.", "substrate": {"about": "Its own lines are of a hole in a supercell of 64 atoms of the bulk crystal, at the slab's calculated lattice. The scales' crystals have lattices of their own, so even a pure metal's line can differ a little from the one that sets its scale.", "binding_energy_eV": {"Mo 3d5/2": {"r²SCAN": 227.9, "RPBE": 227.9, "PBEsol": 227.9}}, "clean_face's_work_function_eV": {"r²SCAN": 4.63, "RPBE": 4.45, "PBEsol": 4.74}, "work_function_with_the_species_in_r²SCAN_eV": 3.54}, "lines": [{"line": "Si 2p3/2", "atom": "Si1", "which_is": "Si in C5H13O2Si, bonded to 2 O and C, and to 2 Mo of the surface", "atoms_like_it_with_itself": 1, "bond_lengths_ang": {"O": [1.65, 1.79], "C": [1.91], "surface Mo": [2.59, 2.75]}, "height_over_the_clean_face's_outermost_heavy_atom_ang": 2.2, "binding_energy_eV": {"r²SCAN": 100.87, "RPBE": 100.84, "PBEsol": 100.85}, "shifts": [{"from": "free Si(nPr)(OMe)3's Si bonded to 3 O and C", "eV": {"r²SCAN": -1.63, "RPBE": -1.69, "PBEsol": -1.44}, "initial-state_part_in_r²SCAN_eV": 1.39, "final-state_part_in_r²SCAN_eV": -3.02}], "in_r²SCAN": {"bader_charge_without_and_with_the_hole_e": [1.86, 1.42], "species'_gain_of_bader_electrons_with_the_hole": 0.92, "correction_for_the_hole's_images_already_included_eV": -0.01}}, {"line": "O 1s", "atom": "O2", "which_is": "O in CH3O, bonded to C, and to 3 Mo of the surface", "atoms_like_it_with_itself": 1, "bond_lengths_ang": {"C": [1.44], "surface Mo": [2.08, 2.25, 2.26]}, "height_over_the_clean_face's_outermost_heavy_atom_ang": 1.5, "binding_energy_eV": {"r²SCAN": 532.08, "RPBE": 532.1, "PBEsol": 532.3}, "shifts": [{"from": "free Si(nPr)(OMe)3's O bonded to C and Si", "eV": {"r²SCAN": -1.08, "RPBE": -1.13, "PBEsol": -0.85}, "initial-state_part_in_r²SCAN_eV": 2.46, "final-state_part_in_r²SCAN_eV": -3.54}], "in_r²SCAN": {"bader_charge_without_and_with_the_hole_e": [-1.2, -0.77], "species'_gain_of_bader_electrons_with_the_hole": 0.52, "correction_for_the_hole's_images_already_included_eV": 0.0}}, {"line": "C 1s", "atom": "C3", "which_is": "C in C5H13O2Si, bonded to 2 H, C and Si", "atoms_like_it_with_itself": 1, "bond_lengths_ang": {"H": [1.1, 1.14], "C": [1.53], "Si": [1.91]}, "height_over_the_clean_face's_outermost_heavy_atom_ang": 2.7, "binding_energy_eV": {"r²SCAN": 284.08, "RPBE": 284.1, "PBEsol": 284.15}, "shifts": [{"from": "free Si(nPr)(OMe)3's C bonded to 2 H, C and Si", "eV": {"r²SCAN": -1.07, "RPBE": -1.21, "PBEsol": -1.01}, "initial-state_part_in_r²SCAN_eV": 1.78, "final-state_part_in_r²SCAN_eV": -2.85}], "in_r²SCAN": {"bader_charge_without_and_with_the_hole_e": [-0.76, -1.37], "species'_gain_of_bader_electrons_with_the_hole": 0.6, "correction_for_the_hole's_images_already_included_eV": -0.01}}, {"line": "O 1s", "atom": "O4", "which_is": "O in C5H13O2Si, bonded to C and Si, and to 2 Mo of the surface", "atoms_like_it_with_itself": 1, "bond_lengths_ang": {"C": [1.45], "Si": [1.79], "surface Mo": [2.27, 2.42]}, "height_over_the_clean_face's_outermost_heavy_atom_ang": 1.9, "binding_energy_eV": {"r²SCAN": 532.85, "RPBE": 532.78, "PBEsol": 532.93}, "shifts": [{"from": "free Si(nPr)(OMe)3's O bonded to C and Si", "eV": {"r²SCAN": -0.31, "RPBE": -0.44, "PBEsol": -0.21}, "initial-state_part_in_r²SCAN_eV": 2.81, "final-state_part_in_r²SCAN_eV": -3.12}], "in_r²SCAN": {"bader_charge_without_and_with_the_hole_e": [-1.38, -0.85], "species'_gain_of_bader_electrons_with_the_hole": 0.55, "correction_for_the_hole's_images_already_included_eV": -0.01}}, {"line": "O 1s", "atom": "O5", "which_is": "O in C5H13O2Si, bonded to C and Si", "atoms_like_it_with_itself": 1, "bond_lengths_ang": {"C": [1.42], "Si": [1.65]}, "height_over_the_clean_face's_outermost_heavy_atom_ang": 3.5, "binding_energy_eV": {"r²SCAN": 532.32, "RPBE": 532.26, "PBEsol": 532.35}, "shifts": [{"from": "free Si(nPr)(OMe)3's O bonded to C and Si", "eV": {"r²SCAN": -0.84, "RPBE": -0.97, "PBEsol": -0.8}, "initial-state_part_in_r²SCAN_eV": 1.36, "final-state_part_in_r²SCAN_eV": -2.2}], "in_r²SCAN": {"bader_charge_without_and_with_the_hole_e": [-1.39, -0.8], "species'_gain_of_bader_electrons_with_the_hole": 0.63, "correction_for_the_hole's_images_already_included_eV": -0.06}}, {"line": "C 1s", "atom": "C6", "which_is": "C in CH3O, bonded to 3 H and O", "atoms_like_it_with_itself": 1, "bond_lengths_ang": {"H": [1.09, 1.09, 1.09], "O": [1.44]}, "height_over_the_clean_face's_outermost_heavy_atom_ang": 2.9, "binding_energy_eV": {"r²SCAN": 286.17, "RPBE": 286.1, "PBEsol": 286.06}, "shifts": [{"from": "free Si(nPr)(OMe)3's C bonded to 3 H and O (the mean of 3 such atoms, at 292.16 eV in r²SCAN, which lie from 292.09 to 292.29)", "eV": {"r²SCAN": -1.35, "RPBE": -1.5, "PBEsol": -1.31}, "initial-state_part_in_r²SCAN_eV": 1.24, "final-state_part_in_r²SCAN_eV": -2.59}], "in_r²SCAN": {"bader_charge_without_and_with_the_hole_e": [0.38, -0.67], "species'_gain_of_bader_electrons_with_the_hole": 0.53, "correction_for_the_hole's_images_already_included_eV": -0.01}}, {"line": "C 1s", "atom": "C7", "which_is": "C in C5H13O2Si, bonded to 2 H and 2 C", "atoms_like_it_with_itself": 1, "bond_lengths_ang": {"H": [1.1, 1.1], "C": [1.52, 1.53]}, "height_over_the_clean_face's_outermost_heavy_atom_ang": 3.5, "binding_energy_eV": {"r²SCAN": 285.08, "RPBE": 285.06, "PBEsol": 285.03}, "shifts": [{"from": "free Si(nPr)(OMe)3's C bonded to 2 H and 2 C", "eV": {"r²SCAN": -0.86, "RPBE": -1.01, "PBEsol": -0.86}, "initial-state_part_in_r²SCAN_eV": 1.23, "final-state_part_in_r²SCAN_eV": -2.09}], "in_r²SCAN": {"bader_charge_without_and_with_the_hole_e": [0.11, -1.06], "species'_gain_of_bader_electrons_with_the_hole": 0.48, "correction_for_the_hole's_images_already_included_eV": -0.05}}, {"line": "C 1s", "atom": "C8", "which_is": "C in C5H13O2Si, bonded to 3 H and C", "atoms_like_it_with_itself": 1, "bond_lengths_ang": {"H": [1.09, 1.09, 1.1], "C": [1.52]}, "height_over_the_clean_face's_outermost_heavy_atom_ang": 3.9, "binding_energy_eV": {"r²SCAN": 284.89, "RPBE": 284.91, "PBEsol": 284.82}, "shifts": [{"from": "free Si(nPr)(OMe)3's C bonded to 3 H and C", "eV": {"r²SCAN": -0.9, "RPBE": -1.03, "PBEsol": -0.89}, "initial-state_part_in_r²SCAN_eV": 1.04, "final-state_part_in_r²SCAN_eV": -1.94}], "in_r²SCAN": {"bader_charge_without_and_with_the_hole_e": [-0.02, -1.1], "species'_gain_of_bader_electrons_with_the_hole": 0.43, "correction_for_the_hole's_images_already_included_eV": -0.07}}, {"line": "Mo 3d5/2", "atom": "Mo9", "which_is": "surface Mo bonded to 10 Mo, and to O and Si of the species", "atoms_like_it_with_itself": 1, "bond_lengths_ang": {"Mo": "2.68 to 3.24", "species O": [2.26], "species Si": [2.59]}, "height_over_the_clean_face's_outermost_heavy_atom_ang": 0.2, "binding_energy_eV": {"r²SCAN": 227.84, "RPBE": 227.82, "PBEsol": 227.83}, "shifts": [{"from": "the substrate's own line", "eV": {"r²SCAN": -0.05, "RPBE": -0.07, "PBEsol": -0.06}, "initial-state_part_in_r²SCAN_eV": 0.1, "final-state_part_in_r²SCAN_eV": -0.15}], "in_r²SCAN": {"bader_charge_without_and_with_the_hole_e": [0.28, -0.17], "correction_for_the_hole's_images_already_included_eV": 0.0}}, {"line": "Mo 3d5/2", "atom": "Mo10", "which_is": "surface Mo bonded to H and 10 Mo, and to Si of the species", "atoms_like_it_with_itself": 1, "bond_lengths_ang": {"H": [2.12], "Mo": "2.62 to 3.23", "species Si": [2.75]}, "height_over_the_clean_face's_outermost_heavy_atom_ang": 0.0, "binding_energy_eV": {"r²SCAN": 227.62, "RPBE": 227.62, "PBEsol": 227.63}, "shifts": [{"from": "the substrate's own line", "eV": {"r²SCAN": -0.28, "RPBE": -0.28, "PBEsol": -0.27}, "initial-state_part_in_r²SCAN_eV": -0.16, "final-state_part_in_r²SCAN_eV": -0.12}], "in_r²SCAN": {"bader_charge_without_and_with_the_hole_e": [0.08, -0.36], "correction_for_the_hole's_images_already_included_eV": 0.0}}, {"line": "Mo 3d5/2", "atom": "Mo11", "which_is": "surface Mo bonded to 10 Mo, and to O of the species", "atoms_like_it_with_itself": 4, "bond_lengths_ang": {"Mo": "2.66 to 3.23", "species O": [2.42]}, "height_over_the_clean_face's_outermost_heavy_atom_ang": 0.1, "binding_energy_eV": {"r²SCAN": 227.79, "RPBE": 227.77, "PBEsol": 227.79}, "shifts": [{"from": "the substrate's own line", "eV": {"r²SCAN": -0.11, "RPBE": -0.12, "PBEsol": -0.11}, "initial-state_part_in_r²SCAN_eV": 0.05, "final-state_part_in_r²SCAN_eV": -0.16}], "in_r²SCAN": {"bader_charge_without_and_with_the_hole_e": [0.11, -0.31], "range_of_the_like_atoms'_initial-state_shifts_from_this_one_eV": [-0.08, 0.09], "correction_for_the_hole's_images_already_included_eV": 0.0}}], "agreement_of_the_functionals": {"shifts_whose_sign_they_agree_on": 10, "shifts_whose_sign_they_disagree_on": 0, "other_shifts_within_0.1_eV_of_zero_in_one_or_more": 1, "their_mean_span": "0.15 eV, or 20% of the shifts' mean size"}, "clean_face's_top_atoms'_binding_energies_in_r²SCAN_eV": ["Mo bonded to 10 Mo, 0.0 Å deep: 227.71", "Mo bonded to 14 Mo, 2.1 Å deep: 228.03"], "structure": {"about": "In Å, with z along the outward normal. The atoms with lines are numbered, and the rest of the species and the slab's nearest atoms follow.", "cell_ang": [[12.963, 0.0, 0.0], [-6.1, 11.862, 0.0], [0.0, 0.0, 23.0]], "atoms": ["Si1 0.00 0.00 0.00", "O2 0.67 2.96 -0.69", "C3 -1.76 0.52 0.54", "O4 -0.33 -1.74 -0.24", "O5 0.93 0.04 1.36", "C6 0.99 3.31 0.67", "C7 -1.98 1.82 1.31", "C8 -3.44 2.01 1.71", "Mo9 1.17 1.18 -1.99", "Mo10 -1.54 0.67 -2.18", "Mo11 -1.81 -2.10 -2.12", "H -3.58 2.95 2.25", "H -4.08 2.03 0.82", "H -3.78 1.19 2.34", "H -1.67 2.67 0.69", "H -1.34 1.84 2.20", "H -2.16 -0.34 1.10", "H -2.52 0.56 -0.31", "C 0.54 -0.11 2.72", "H 0.78 0.81 3.27", "H 1.12 -0.92 3.16", "H -0.52 -0.32 2.84", "C -0.05 -2.71 0.80", "H -0.19 -3.71 0.36", "H 0.97 -2.59 1.15", "H -0.77 -2.58 1.61", "H 0.54 4.27 0.90", "H 0.62 2.53 1.34", "H 2.08 3.38 0.76", "Mo 1.69 3.98 -2.19", "Mo -1.03 3.38 -2.11", "Mo 0.87 -1.48 -2.15", "Mo -4.16 0.11 -2.19", "Mo -2.57 1.76 -4.32", "Mo -0.67 -3.10 -4.31", "Mo -2.18 -4.76 -2.19", "Mo -4.46 -2.56 -2.18", "Mo -0.27 -0.41 -4.30", "Mo -2.95 -0.95 -4.32", "Mo 0.50 -4.25 -2.22", "Mo 0.09 2.30 -4.29", "Mo 3.92 1.74 -2.19", "Mo 2.38 0.12 -4.31", "Mo -3.70 2.86 -2.21", "Mo -3.33 -3.64 -4.32", "Mo 3.50 -0.92 -2.18", "Mo 2.75 2.82 -4.30"]}, "run_times": ["the ground state of a slab in VASP, in PBEsol and then RPBE and then r²SCAN (114 atoms): 7,521 s on 16 vCPUs (AMD EPYC).", "a core hole of a slab in VASP, in PBEsol and then RPBE and then r²SCAN, 11 runs (114 atoms): 4,711 to 10,651 s each on 16 vCPUs (AMD EPYC, Intel Xeon)."]}